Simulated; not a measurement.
{"formula": "Rh2FeSi", "space_group": "I4/mmm", "property": "band gap", "method": {"name": "HSE06, without phonons or spin–orbit coupling", "program": "dft", "known_error": "In our tests HSE06 closed several narrow gaps, of up to 0.3 eV, and an optical one of 0.75 eV. A zero can also be false where the real crystal has a lower symmetry."}, "notes": ["The remaining notes are on the crystal's structure and ground state.", "r²SCAN puts the magnetic metals Cr, Fe and Co too low in energy beside many of their compounds, so one that has been made can seem unstable, most of all where that element is among its competing phases.", "r²SCAN can give a metal moments that are too large, or that the real one lacks, and can choose the wrong order."], "caution": "The crystal's structure or ground state is in some doubt; see the notes after the results.", "values": {"band_gap_eV": 0.0}, "structure": {"cell": {"a": 3.958, "c": 6.592}, "sites": [["Rh", "4d", 0, 0.5, 0.25], ["Fe", "2a", 0, 0, 0], ["Si", "2b", 0, 0, 0.5]], "relaxed_in": "r²SCAN", "starting_structure": "a calculated one from the Alexandria database"}, "ground_state": {"method": "r²SCAN", "program": "dft", "energy_above_hull_meV_per_atom": 51, "band_gap_eV": 0.0, "magnetic_order": "ferromagnetic"}, "notes_on_the_results": {"notes": ["Neither spin has a gap at the Fermi level in HSE06.", "The remaining notes are on the crystal's structure and ground state.", "Learned potentials relaxed some other structures of this formula and put them higher, and DFT didn't calculate them, so one may still be lower."]}, "run_times": {"this_property": ["HSE06 single point with band energies (4 atoms, 7×7×7 k-mesh, bands at 12 k-points, spin-polarised): 17 s on 16 vCPUs (AMD EPYC).", "HSE06 single point (4 atoms, 7×7×7 k-mesh, spin-polarised): 15 s on 16 vCPUs (AMD EPYC).", "Together these used 8.5 vCPU-minutes."]}}